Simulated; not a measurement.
{"formula": "HgZnSe2", "space_group": "I-42d", "property": "point defect", "of": {"defect": "Hg on Zn's site"}, "method": {"name": "r²SCAN+rVV10 supercell at one k-point, searched from several starting structures in PBEsol, corrected for its size, and set against HSE06's band edges", "program": "VASP 6.6.1, with our DFT code for the band edges and the permittivity, and pydefect 0.10.1 for the correction"}, "notes": ["An electron that might trap itself beside it wasn't sought. Only the nearest neighbours are listed, so longer bonds may be left out."], "caution": "Some of these results are doubtful; see the notes after them.", "structure": {"cell": {"a": 5.914, "c": 11.631}, "sites": [["Hg", "4a", 0, 0, 0], ["Zn", "4b", 0, 0, 0.5], ["Se", "8d", 0.2815, 0.25, 0.125]], "relaxed_in": "r²SCAN+rVV10", "starting_structure": "a calculated one from the Alexandria database"}, "values": {"host_band_gap_eV": 1.0, "stable_charges": [0], "transition_levels": [], "formation_energy_with_fermi_level_at_valence_band_top_eV": {"+2": 0.7, "0": 0.17}, "formation_energy_with_fermi_level_in_mid_gap_eV": 0.17, "growth_for_these_energies": {"favours_the_defect": "most", "chemical_potentials_from_elements_at_0_K_eV": {"Hg": 0.0, "Zn": -1.15}, "in_equilibrium_with": ["the phases into which the crystal would decompose, in its place", "solid HgSe from the Materials Project", "solid ZnSe from the Materials Project"]}}, "ground_state": {"method": "r²SCAN+rVV10", "program": "our DFT code", "energy_above_hull_meV_per_atom": 17, "magnetic_order": "none"}, "notes_on_the_results": {"notes": ["Charges from +2 to −2 were calculated, in a supercell of 48 atoms whose images lie 11.0 Å apart. There, at one mean-value k-point, away from Γ, VASP relaxed 17 defect structures with PBEsol, and then, with r²SCAN+rVV10, the best at each charge that the defect held. A relaxation stops, often at its first step in the second functional, once it is predicted to gain under 4 meV more in the first or 8 meV in the second, and that gain is counted. One that runs out of steps may have up to 50 meV left. The size correction (after Kumagai and Oba) uses a static permittivity of 14.5 to 17.3 by axis, from our DFT code's perturbation theory with r²SCAN. That functional gives this crystal a direct gap of only 0.48 eV, so the permittivity is a rough one, from a coarse k-mesh that avoids the points of high symmetry.", "Aligned by the mean electrostatic potential, HSE06's valence-band top lies 0.28 eV below r²SCAN+rVV10's, and its conduction-band bottom 0.29 eV above r²SCAN+rVV10's, whose gap is 0.44 eV with the supercell's settings. These values leave out spin–orbit coupling, which narrows the ground state's gap by 0.08 eV. Unless it is said below, a deep level stays put while those edges move, so its depth changes by that edge's shift.", "The defect is neutral at every Fermi level, with no level in the gap. No positive state was found to be stable in the gap (though the crossing (+2/0) lies only 0.27 eV inside the valence band).", "At a charge of 0, it has 4 Se at 2.62 Å, where Zn had 4 Se at 2.44 Å.", "At a charge of +2 it or the atoms near it can rearrange, but the best such structure that was found misses being stable by 0.54 eV where it comes nearest: it has 4 Se at 2.48 to 2.97 Å, where Zn had 4 Se at 2.44 Å, and lies 1.1 Å off the site, and 2 Se atoms have moved 0.7 to 0.8 Å off their sites, and two Se have formed a bond of 2.45 Å.", "These energies put the crystal 17 meV per atom above its competing phases of other formulas, which is within the functional's error, so it is taken as level with them, which narrows the chemical potentials' range or fixes them.", "The remaining notes are on the crystal's structure and ground state.", "Only estimates put some other structures of this formula higher, so one may still be lower. They rest partly on a stored DFT result in our DFT code's r²SCAN, shifted by a fit to the scale of our DFT code's r²SCAN+rVV10, and partly on a structure that a learned potential relaxed, and DFT didn't.", "In r²SCAN+rVV10, a gap as narrow as this crystal's is often half the real one, or less."], "on_the_method": {"known_error": "This sort of defect wasn't checked systematically, but donors' levels deeper than 0.1 eV were 0.4 eV from measured ones on average, and anion vacancies' 0.6 eV; formation energies were 0.5 eV off for Schottky and Frenkel pairs, nearly all in halides, and a like calculation of neutral oxygen vacancies was 0.8 eV off."}}, "run_times": {"this_property": ["Our DFT code, r²SCAN single point, 2 runs (8 atoms): 8 s (75 k-points) and 15 s (200 k-points) on 4 vCPUs (AMD EPYC).", "Our DFT code, r²SCAN single point with band energies, 2 runs (8 atoms, 147 k-points): 8 s (bands at 3 k-points) and 23 s (bands at 70 k-points) on 4 vCPUs (AMD EPYC).", "Our DFT code, HSE06 single point (8 atoms, 75 k-points): 44 s on 16 vCPUs (Intel Xeon).", "Our DFT code, r²SCAN single point with band energies (8 atoms, 5×5×5 k-mesh, bands at 4 k-points): 14 s on 4 vCPUs (Intel Xeon).", "Our DFT code, r²SCAN DFPT permittivity and Born charges with their ground state (8 atoms, 75 k-points): 23 min on 4 vCPUs (Intel Xeon).", "Our DFT code, r²SCAN DFPT Γ-point phonons with their ground state (8 atoms, 75 k-points): 12 min on 16 vCPUs (Intel Xeon).", "pydefect, finite-size charge corrections, 14 runs: 2 to 3 s each on 4 vCPUs (AMD EPYC), summing to 29 s.", "Its runs, timed or not, include those on the perfect crystal, and any on an element, but not those behind its hull of competing phases."]}}